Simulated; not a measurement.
{"formula": "Ag2Cu3Cl8", "space_group": "C2/m", "property": "relaxed structure and formation energy", "method": {"name": "r²SCAN+U (U = 3 eV on Cu)", "program": "dft", "known_error": "On oxides, oxysalts and halides of mono- and divalent Cu in our tests, each left out of the fit of its elements' energies, it missed measured formation enthalpies by 0.02 eV per atom on average. Its competing phases and elements may have used any of our builds. Put on one zero, their energies agreed within 0.13 meV per atom in nine of ten, but about one magnetic run in fifty ended in another state."}, "notes": ["The hull is built from a list of measured and predicted phases of these elements, in the same method. Most of those were relaxed by a learned potential and then loosely by DFT, which in a few left the potential's cell as it was.", "The energies of the metals with a U, and of O₂, F₂ and Cl₂, each have a shift that is fitted to measured formation enthalpies.", "A label such as Cu1 counts that element's sites, in the structure's order.", "The formation energy is relative to fcc Ag, Cu's fitted energy and Cl₂'s fitted energy.", "Our list of phases has no other structure of this formula, so none was compared.", "Its gap is called direct or indirect in the zone of the magnetic cell, which is twice as large as the crystal's primitive cell and folds its bands.", "In our tests on five chlorides and bromides, the gap in r²SCAN with a U was up to 1.5 eV too narrow.", "r²SCAN+U can choose the wrong magnetic order, or give one to a crystal that really has none.", "Where Cu is beyond divalent, the gap and the moments can be false: r²SCAN with a U gave both to LaCuO₃, whose films are paramagnetic metals (Wang et al., arXiv:2504.07369, 2025)."], "caution": "Some of these results are doubtful; see the notes after them.", "values": {"formation_energy_eV_per_atom": -0.686, "energy_above_hull_meV_per_atom": 27, "band_gap_eV": 0.28, "gap_is_direct": true, "least_direct_gap_eV": 0.28, "density_g_per_cm3": 3.93, "volume_Å3_per_atom": 22.42, "magnetic_order": "antiferromagnetic", "kind_of_order_is_decided_in_this_method": true, "net_moment_μB_per_formula_unit": 0.0, "dimensions_of_bonding": 3, "is_polar": false, "nearest_neighbours_Å": {"Cu–Cl": 2.3, "Ag–Cl": 2.6}, "neighbours": {"Ag": "5 Cl (1 at 2.60, 2 at 2.67 and 2 at 2.70 Å) [AgCl₅ square pyramid]", "Cu1": "6 Cl (4 at 2.30 and 2 at 2.96 Å)", "Cu2": "6 Cl (2 at 2.30, 2 at 2.31 and 2 at 2.87 Å) [CuCl₆ octahedron, uneven bonds, angles 84 to 95°]", "Cl1": "3 Cu (2 at 2.30 and 1 at 2.96 Å, the nearest two 93° apart)", "Cl2": "2 Cu at 2.31 Å (96° apart) and 1 Ag at 2.60 Å", "Cl3": "2 Cu at 2.30 and 2.87 Å and 2 Ag at 2.67 and 2.70 Å"}, "shortest_distances_of_other_pairs_Å": {"Cu–Cu": 3.35, "Ag–Cu": 3.66, "Ag–Ag": 3.82}, "lowest_mixture_of_other_formulas": [{"formula": "CuCl2", "space_group": "C2/m", "share_of_atoms": 0.692, "formation_energy_eV_per_atom": -0.75, "structure_is_from": "the Materials Project"}, {"formula": "AgCl", "space_group": "Fm-3m", "share_of_atoms": 0.308, "formation_energy_eV_per_atom": -0.63, "structure_is_from": "the Materials Project"}], "energy_above_that_mixture_meV_per_atom": 27}, "structure": {"cell": {"a": 12.454, "b": 6.788, "c": 6.913, "beta": 94.12}, "sites": [["Ag", "4i", 0.2838, 0, 0.8929], ["Cu", "2a", 0, 0, 0], ["Cu", "4h", 0, 0.2468, 0.5], ["Cl", "4i", 0.1087, 0, 0.3946], ["Cl", "4i", 0.3873, 0, 0.58], ["Cl", "8j", 0.1096, 0.2368, 0.8803]], "relaxed_in": "r²SCAN+U (U = 3 eV on Cu)", "before_relaxation": {"source": "a calculated one from the Alexandria database", "space_group": "C2/m", "cell": {"a": 12.497, "b": 6.817, "c": 7.433, "beta": 90.12}, "sites": [["Ag", "4i", 0.2929, 0, 0.9012], ["Cu", "2a", 0, 0, 0], ["Cu", "4h", 0, 0.2442, 0.5], ["Cl", "4i", 0.1078, 0, 0.3906], ["Cl", "4i", 0.3871, 0, 0.5836], ["Cl", "8j", 0.1147, 0.2334, 0.8931]]}}, "notes_on_the_results": {"notes": ["DFT reaches this structure both by itself and after a learned potential has taken the relaxation's first steps. No distortion of lower symmetry was looked for, except any that an order of spins or orbitals brings, so the crystal may be unstable against one.", "Through its 5 Cl, Ag shares edges with 2 Ag and 1 Cu, and corners with 8 Cu. Through its 6 Cl, Cu1 shares edges with 2 Ag and 4 Cu, and corners with 4 Ag. Through its 6 Cl, Cu2 shares edges with 4 Cu, and corners with 6 Ag.", "Occupations of the d shells' natural orbitals, out of 1 for each spin, with U = 3 eV on Cu: Cu1, majority 1.00 × 3, 0.99 × 2 and minority 1.00 × 3, 0.99, 0.49; Cu2, majority 1.00 × 3, 0.99 × 2 and minority 1.00 × 3, 0.99, 0.46.", "The electrons with a U may settle in several states, and this is the lowest that a search found in this cell."]}, "run_times": {"relaxation_and_ground_state": ["The learned potential PET-MAD, first guess at the structure, which DFT may not use (13 atoms): 13 s on 4 vCPUs (AMD EPYC).", "r²SCAN+U single point, 5 runs (13 atoms): from 17 s (96 k-points, light settings) to 31 s (36 k-points, spin-polarised) on 4 vCPUs (Intel Xeon), summing to 2.0 min.", "r²SCAN+U single point, 25 runs (spin-polarised): from 6 s (26 atoms, 12 k-points, light settings) to 2.4 min (26 atoms, 192 k-points) on 16 vCPUs (Intel Xeon), summing to 12 min.", "r²SCAN+U search for the lowest filling of the orbitals, 3 runs (spin-polarised, light settings): from 31 s (26 atoms, 4 k-points) to 58 s (13 atoms, 15 k-points) on 4 vCPUs (Intel Xeon), summing to 2.4 min.", "r²SCAN+U relaxation, 3 runs (13 atoms, spin-polarised): from 14 s (50 k-points, 2 steps) to 30 s (144 k-points, 7 steps) on 16 vCPUs, summing to 61 s.", "r²SCAN+U single point with band energies, 2 runs (26 atoms, 192 k-points, spin-polarised): 1.9 min (bands at 55 k-points) and 4.3 min (bands at 131 k-points) on 16 vCPUs (Intel Xeon).", "Together these used 5.4 vCPU-hours."]}}